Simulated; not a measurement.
{"material": "amorphous SiO₂/largely crystalline HfO₂ with an oxide layer of 50% Mg and 50% W", "family": "dipole layers between amorphous silica and largely crystalline hafnia", "design": {"dopant": "Mg", "codopant": "W", "share": 50}, "added_cations_1e14_per_cm2": {"Mg": 3.63, "W": 3.63}, "method": "Learned potentials made this structure. NEP89 quenched the two films, and PET-MAD relaxed them, and then, with every mass set to 25 u, melted the middle of the stack at 5000 K, held it at 3200 K for 4.5 ps, cooled it to 1400 K in 9 ps and then to 100 K, and relaxed it. r²SCAN at 500 eV (PAW, Γ point, dipole correction) then relaxed it for up to 12 steps, towards 0.12 eV/Å. Atoms tagged 0 stayed where the potentials put them, and those tagged 2 moved as one body. The undoped stacks' and crystalline oxides' values were calculated beforehand in the DFT code, with the same PAW files. A threshold shift is the vacuum step of a blank, which is the same stack with a layer of HfO₂, less this stack's.", "check_against_measurements": "This method missed its check: for six elements, differences between mean shifts were 0.32 V off, where 0.25 was allowed and predicting no change gives 0.44. That supports a large change's direction, and not its size. The other quantities are unchecked. No measured shift was compared for W.", "limits": "There is no silicon channel, gate metal or fixed charge, and the layer was put at the interface by hand. The potentials have no explicit long-range electrostatics. PET-MAD's energies favour large dipoles more than r²SCAN's do, so it probably exaggerates differences between layers. The slab's free faces can set its gap. The melt's height is fixed by an assumed volume for each oxide, which the added thickness mostly repeats.", "note": "This is one small glass. Its step scatters from glass to glass by 0.6 to 1.2 V, depending on the layer, so only the mean of many is a prediction. A state's shares are as the DFT code divides it among the atoms, and another division would give other shares.", "zero_of_the_shifts": "The blank only adds HfO₂ to HfO₂, which should shift nothing, yet its vacuum step lies 0.26 ± 0.05 V from that of the stack with no layer, for an unknown cause. So the zero of these shifts is unsure by about that much, and those from the blank were mostly more negative than the measured ones. This layer's mean shift is negative from the blank and positive from the stack with no layer, so the calculation doesn't show which way it moves a threshold.", "threshold_shift_of_all_cells_V": {"mean": -0.218, "standard_error": 0.084, "cells": 128, "mean_from_the_stack_with_no_layer": 0.047}, "r2SCAN": {"vacuum_step_hafnia_less_silica_eV": -2.037, "slab_gap_eV": 2.843, "highest_filled_state_shares": {"O": 0.94, "Si": 0.04, "Hf": 0.0, "Mg": 0.02, "W": 0.0}, "lowest_empty_state_shares": {"O": 0.39, "Si": 0.0, "Hf": 0.04, "Mg": 0.01, "W": 0.56}, "threshold_shift_V": 0.449, "largest_force_left_eV_per_angstrom": 0.092, "dopants": {"Mg": {"effective_coordination_number": 4.16, "oxygen_bond_angstrom": 2.054, "share_of_its_oxygens_on_Si": 0.22, "share_of_its_oxygens_on_Hf": 0.39}, "W": {"effective_coordination_number": 4.23, "oxygen_bond_angstrom": 1.819, "share_of_its_oxygens_on_Si": 0.0, "share_of_its_oxygens_on_Hf": 0.53}}, "Si_O_Si_bridges": 48, "oxygens_on_one_Si": 1, "O_O_bonds": 0}, "structure_from_the_learned_potentials": {"cell_angstrom": [10.5, 10.5, 30.0], "elements": "O Si O O Si O O O O O O O Si Si O O Si Si O O Si O O O O O O Si Si O Si Si O Si Si Si O Si O O O Si Si O O O O O Si Si O O Si Si O O O O O O Si O O O O Si O O O O Si O O O O Hf O O Hf O O O O O O O Hf O O O O O O Hf O O O O Hf O O O Hf Hf O O Hf Hf O O O O O O O O Hf O Hf O Hf Hf O Hf O Hf O Hf O Hf Hf O Hf O O Hf O Hf Hf O O Hf O Hf O O Mg O W O W O Mg O O O O O Mg O O O Mg O W W O O", "tags": "111010100010011100000100100111111011000101011111000100100001010010110010122222112211112221212122112212111122211111121222122221212111212122211211111111111111111111111111", "positions_angstrom": [[2.033, 2.893, 10.131], [2.082, 8.092, 12.245], [10.246, 1.712, 11.289], [10.174, 3.996, 5.492], [6.045, 1.648, 11.99], [6.128, 1.006, 5.97], [5.664, 1.665, 10.416], [4.032, 7.667, 8.594], [0.287, 7.834, 7.808], [8.171, 8.088, 8.158], [5.35, 0.281, 12.575], [9.475, 1.37, 5.884], [5.433, 10.312, 6.865], [2.983, 4.241, 9.807], [9.829, 8.571, 10.112], [8.917, 9.906, 11.905], [9.619, 8.668, 8.558], [2.504, 10.096, 7.126], [2.319, 4.42, 5.871], [2.261, 8.677, 6.324], [0.765, 8.012, 6.264], [6.914, 7.107, 10.187], [1.303, 0.606, 6.753], [10.314, 9.224, 5.653], [8.306, 7.58, 12.392], [5.412, 8.695, 6.547], [7.575, 3.194, 5.794], [1.158, 5.644, 11.624], [4.736, 9.35, 12.107], [4.221, 4.394, 10.881], [6.873, 7.008, 11.78], [8.811, 0.898, 11.27], [10.086, 3.974, 10.042], [4.936, 7.294, 7.29], [5.013, 4.526, 12.335], [0.59, 3.069, 10.928], [6.409, 2.52, 8.097], [6.594, 1.3, 9.158], [6.242, 6.45, 7.737], [1.974, 5.459, 10.197], [8.523, 5.543, 8.716], [9.787, 8.13, 11.671], [10.264, 0.127, 6.537], [8.083, 1.022, 9.794], [0.894, 4.106, 12.168], [3.354, 8.927, 12.861], [6.336, 5.54, 12.124], [5.929, 8.241, 12.361], [9.132, 2.937, 6.201], [0.816, 5.0, 6.125], [6.099, 10.469, 8.347], [2.272, 8.131, 10.625], [6.217, 2.586, 6.471], [9.75, 4.507, 8.59], [2.109, 6.517, 12.637], [9.269, 3.171, 7.805], [0.504, 5.069, 7.723], [4.152, 6.164, 6.413], [0.719, 6.55, 5.56], [4.482, 9.411, 10.514], [3.755, 4.588, 6.644], [4.367, 4.965, 13.703], [2.544, 9.824, 8.718], [3.454, 4.271, 8.207], [10.321, 6.526, 11.437], [7.463, 6.754, 8.729], [5.554, 3.003, 12.644], [7.653, 1.535, 12.269], [3.888, 0.28, 6.724], [4.923, 3.544, 6.145], [3.332, 8.729, 9.592], [9.679, 10.195, 8.0], [1.291, 2.073, 18.597], [2.74, 2.442, 22.488], [0.014, 2.434, 22.682], [4.144, 7.683, 22.978], [2.772, 0.685, 24.439], [8.024, 0.686, 24.439], [10.31, 7.655, 19.109], [6.248, 9.385, 19.067], [0.008, 5.93, 22.687], [8.018, 4.185, 24.453], [1.258, 7.603, 20.658], [6.956, 5.795, 15.714], [3.751, 9.409, 18.787], [1.408, 4.45, 16.67], [9.391, 4.181, 22.978], [2.768, 4.182, 24.448], [0.333, 0.679, 24.497], [6.656, 2.819, 18.406], [2.731, 5.928, 22.491], [1.217, 6.165, 18.574], [7.981, 5.928, 22.492], [7.744, 5.867, 20.391], [7.991, 2.444, 22.492], [0.015, 9.429, 22.679], [6.608, 7.601, 20.667], [3.838, 7.731, 20.858], [1.482, 2.433, 24.07], [8.021, 7.681, 24.443], [9.083, 9.453, 18.849], [5.579, 7.688, 24.508], [5.103, 7.729, 19.286], [10.488, 0.604, 19.097], [1.327, 4.097, 20.273], [9.035, 4.236, 20.833], [4.144, 4.185, 22.977], [6.733, 2.436, 24.075], [5.26, 9.433, 22.686], [6.556, 2.98, 15.69], [9.152, 0.679, 20.817], [5.324, 7.77, 17.106], [9.121, 7.691, 20.805], [3.85, 4.238, 20.784], [3.608, 9.587, 15.849], [0.329, 7.682, 24.503], [5.028, 4.236, 19.084], [5.584, 0.685, 24.5], [9.396, 7.679, 22.975], [5.577, 4.185, 24.506], [7.754, 9.471, 20.411], [4.15, 0.686, 22.974], [2.769, 7.681, 24.445], [6.728, 5.934, 24.078], [5.265, 2.437, 22.685], [7.926, 2.545, 20.344], [5.257, 5.936, 22.691], [2.449, 9.352, 20.417], [2.738, 9.432, 22.49], [2.266, 5.813, 20.47], [7.393, 6.844, 17.149], [1.153, 9.255, 18.774], [1.481, 9.429, 24.07], [6.522, 4.168, 20.476], [7.99, 9.432, 22.49], [2.432, 2.402, 20.28], [0.327, 4.18, 24.504], [9.401, 0.681, 22.972], [6.731, 9.433, 24.072], [6.643, 0.897, 20.406], [9.141, 2.19, 18.726], [1.477, 5.929, 24.074], [3.86, 0.59, 20.805], [5.086, 0.618, 19.164], [6.252, 5.99, 18.699], [9.872, 7.881, 16.9], [0.134, 3.581, 18.013], [7.468, 8.865, 16.733], [2.551, 5.661, 17.213], [5.538, 0.509, 17.099], [9.223, 9.517, 16.373], [2.407, 7.182, 16.356], [5.42, 4.656, 15.267], [6.124, 9.489, 14.667], [0.596, 8.686, 12.545], [4.053, 2.436, 18.94], [8.788, 6.256, 18.649], [3.651, 5.983, 18.931], [2.078, 9.174, 17.003], [4.173, 4.752, 16.921], [8.268, 0.833, 16.478], [0.22, 10.479, 16.852], [7.638, 9.36, 13.328], [1.337, 0.602, 20.626], [7.743, 2.516, 16.888], [5.327, 9.445, 16.221], [9.159, 9.42, 14.643], [9.044, 3.68, 16.668]]}, "structure_after_r2SCAN": {"cell_angstrom": [10.5, 10.5, 30.0], "elements": "O Si O O Si O O O O O O O Si Si O O Si Si O O Si O O O O O O Si Si O Si Si O Si Si Si O Si O O O Si Si O O O O O Si Si O O Si Si O O O O O O Si O O O O Si O O O O Si O O O O Hf O O Hf O O O O O O O Hf O O O O O O Hf O O O O Hf O O O Hf Hf O O Hf Hf O O O O O O O O Hf O Hf O Hf Hf O Hf O Hf O Hf O Hf Hf O Hf O O Hf O Hf Hf O O Hf O Hf O O Mg O W O W O Mg O O O O O Mg O O O Mg O W W O O", "tags": "111010100010011100000100100111111011000101011111000100100001010010110010122222112211112221212122112212111122211111121222122221212111212122211211111111111111111111111111", "positions_angstrom": [[2.025, 2.91, 10.143], [2.078, 8.105, 12.242], [10.227, 1.731, 11.317], [10.174, 3.996, 5.492], [6.022, 1.678, 11.988], [6.128, 1.006, 5.97], [5.662, 1.67, 10.414], [4.032, 7.667, 8.594], [0.287, 7.834, 7.808], [8.171, 8.088, 8.158], [5.266, 0.35, 12.591], [9.475, 1.37, 5.884], [5.433, 10.312, 6.865], [2.972, 4.258, 9.808], [9.823, 8.575, 10.118], [8.924, 9.909, 11.927], [9.619, 8.668, 8.558], [2.504, 10.096, 7.126], [2.319, 4.42, 5.871], [2.261, 8.677, 6.324], [0.765, 8.012, 6.264], [6.919, 7.119, 10.195], [1.303, 0.606, 6.753], [10.314, 9.224, 5.653], [8.298, 7.608, 12.42], [5.412, 8.695, 6.547], [7.575, 3.194, 5.794], [1.143, 5.659, 11.632], [4.712, 9.402, 12.104], [4.205, 4.426, 10.892], [6.867, 7.067, 11.789], [8.803, 0.899, 11.284], [10.074, 3.978, 10.047], [4.936, 7.294, 7.29], [4.99, 4.566, 12.351], [0.579, 3.082, 10.937], [6.409, 2.52, 8.097], [6.594, 1.3, 9.158], [6.242, 6.45, 7.737], [1.956, 5.471, 10.204], [8.523, 5.543, 8.716], [9.777, 8.156, 11.684], [10.264, 0.127, 6.537], [8.079, 1.03, 9.81], [0.878, 4.123, 12.174], [3.349, 8.938, 12.864], [6.272, 5.633, 12.171], [5.959, 8.346, 12.368], [9.132, 2.937, 6.201], [0.816, 5.0, 6.125], [6.099, 10.469, 8.347], [2.284, 8.127, 10.629], [6.217, 2.586, 6.471], [9.75, 4.507, 8.59], [2.096, 6.533, 12.646], [9.269, 3.171, 7.805], [0.504, 5.069, 7.723], [4.152, 6.164, 6.413], [0.719, 6.55, 5.56], [4.479, 9.429, 10.513], [3.755, 4.588, 6.644], [4.311, 4.954, 13.722], [2.544, 9.824, 8.718], [3.454, 4.271, 8.207], [10.306, 6.544, 11.463], [7.463, 6.754, 8.729], [5.599, 3.063, 12.626], [7.62, 1.485, 12.293], [3.888, 0.28, 6.724], [4.923, 3.544, 6.145], [3.336, 8.734, 9.589], [9.679, 10.195, 8.0], [1.136, 2.099, 18.742], [2.519, 2.486, 22.645], [-0.206, 2.478, 22.84], [3.923, 7.728, 23.135], [2.552, 0.729, 24.596], [7.803, 0.73, 24.597], [10.132, 7.711, 19.265], [6.074, 9.428, 19.244], [-0.213, 5.975, 22.844], [7.797, 4.229, 24.611], [1.052, 7.659, 20.833], [6.812, 5.876, 15.871], [3.573, 9.455, 18.949], [1.269, 4.512, 16.851], [9.17, 4.225, 23.136], [2.547, 4.227, 24.606], [0.113, 0.723, 24.655], [6.519, 2.923, 18.536], [2.511, 5.972, 22.648], [1.092, 6.279, 18.719], [7.761, 5.972, 22.65], [7.556, 5.921, 20.539], [7.77, 2.488, 22.65], [-0.206, 9.473, 22.836], [6.406, 7.635, 20.827], [3.638, 7.754, 20.999], [1.261, 2.477, 24.228], [7.8, 7.726, 24.601], [8.907, 9.502, 19.008], [5.359, 7.732, 24.665], [4.93, 7.775, 19.432], [10.31, 0.65, 19.247], [1.163, 4.152, 20.383], [8.84, 4.283, 20.991], [3.923, 4.229, 23.135], [6.512, 2.481, 24.232], [5.04, 9.477, 22.844], [6.411, 3.066, 15.812], [8.952, 0.726, 20.975], [5.193, 7.856, 17.25], [8.924, 7.747, 20.964], [3.669, 4.295, 20.938], [3.483, 9.629, 15.982], [0.109, 7.726, 24.66], [4.869, 4.282, 19.231], [5.363, 0.729, 24.658], [9.175, 7.724, 23.132], [5.356, 4.229, 24.664], [7.576, 9.526, 20.564], [3.929, 0.731, 23.132], [2.548, 7.726, 24.603], [6.507, 5.978, 24.236], [5.044, 2.482, 22.842], [7.744, 2.597, 20.487], [5.037, 5.98, 22.849], [2.257, 9.395, 20.57], [2.518, 9.476, 22.647], [2.092, 5.876, 20.614], [7.249, 6.927, 17.294], [0.987, 9.298, 18.915], [1.26, 9.473, 24.228], [6.331, 4.214, 20.632], [7.77, 9.476, 22.648], [2.259, 2.447, 20.426], [0.106, 4.224, 24.662], [9.18, 0.725, 23.13], [6.51, 9.478, 24.23], [6.451, 0.967, 20.53], [8.978, 2.233, 18.878], [1.256, 5.973, 24.232], [3.67, 0.634, 20.96], [4.896, 0.649, 19.306], [6.092, 6.044, 18.85], [9.645, 7.942, 17.036], [-0.02, 3.596, 18.131], [7.294, 8.965, 16.859], [2.408, 5.748, 17.346], [5.397, 0.55, 17.249], [9.05, 9.597, 16.495], [2.234, 7.249, 16.46], [5.288, 4.736, 15.35], [6.021, 9.581, 14.754], [0.596, 8.707, 12.553], [3.894, 2.481, 19.095], [8.626, 6.314, 18.815], [3.487, 6.01, 19.067], [1.919, 9.253, 17.118], [4.028, 4.847, 17.028], [8.121, 0.911, 16.613], [0.053, 10.529, 17.013], [7.582, 9.428, 13.352], [1.144, 0.647, 20.784], [7.585, 2.596, 17.017], [5.216, 9.512, 16.311], [9.034, 9.497, 14.761], [8.888, 3.762, 16.834]]}, "run_times": ["melt and quench of 2 cells with the learned potential PET-MAD, 64 runs (168 atoms): 2,163 to 6,279 s each on 4 vCPUs (AMD EPYC, Intel Xeon).", "r²SCAN relaxation, 128 runs (168 atoms): 108 to 1,215 s each on 16 vCPUs (AMD EPYC, Intel Xeon).", "HSE06 single point, 4 runs (168 atoms): 489 to 774 s each on 16 vCPUs (AMD EPYC)."]}